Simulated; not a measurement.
{"formula": "Mg2Pd", "space_group": "Fd-3m", "property": "core-level shift in X-ray photoemission", "of": {"line": "Mg 2p", "reference": "magnesium, in space group 194"}, "method": {"name": "r²SCAN without spin–orbit coupling, with a core electron lifted to the Fermi level on one atom in a supercell of 24 atoms, and the valence electrons relaxed (ΔSCF). Our own script subtracts the reference crystal's result", "program": "VASP 6.6.1", "known_error": "In our tests on 43 lines of metals it missed the measured shifts by 0.3 eV on average, and Pd's and Pt's in intermetallics were about 0.6 too high."}, "notes": ["The sites of Mg are numbered as the structure lists them, and a value without a site is the mean over its atoms.", "A positive shift is a higher binding energy than the reference's. The initial-state part is from the level's depth in the ground state, and the screening part is positive where the hole is screened less well than in the reference. Satellites, vibrations and surfaces are left out.", "The level's depth is from the crystal's own cell, and the screening part from two runs of the supercell with the same settings, with the hole and without. There the hole's atom is a species of its own, and the others may have softer PAW files.", "The reference was calculated at its measured structure."], "values": {"binding_energy_from_the_fermi_level_eV": 49.12, "binding_energy_shift_eV": -0.38, "initial_state_part_eV": -0.68, "screening_part_eV": 0.29, "binding_energy_from_the_fermi_level_by_site_eV": {"Mg1": 48.69, "Mg2": 49.26}, "binding_energy_shift_by_site_eV": {"Mg1": -0.81, "Mg2": -0.24}, "initial_state_part_by_site_eV": {"Mg1": -1.1, "Mg2": -0.53}, "screening_part_by_site_eV": {"Mg1": 0.29, "Mg2": 0.29}, "counted_from": "the Fermi level", "reference_counted_from": "the Fermi level"}, "structure": {"origin_choice": 2, "cell": {"a": 12.027}, "sites": [["Mg", "16c", 0, 0, 0], ["Mg", "48f", 0.4307, 0.125, 0.125], ["Pd", "32e", 0.2164, 0.2164, 0.2164]], "relaxed_in": "r²SCAN", "starting_structure": "a calculated one from the Materials Project"}, "ground_state": {"method": "r²SCAN", "program": "our DFT code", "energy_above_hull_meV_per_atom": 0, "magnetic_order": "none"}, "run_times": {"this_property": ["VASP, r²SCAN ground state with its core levels, 2 runs: 19 s (2 atoms, 5,733 k-points) and 2.9 min (24 atoms, 6×6×6 k-mesh) on 16 vCPUs (AMD EPYC).", "VASP, r²SCAN ΔSCF core-level binding energy from a ground state and a core-hole run, 3 runs: from 91 s to 2.9 min (both of those: 24 atoms, 4×4×4 k-mesh) on 16 vCPUs, summing to 6.5 min.", "Together these used 2.6 vCPU-hours.", "Its runs, timed or not, include those on its reference."]}}